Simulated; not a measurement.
{"formula": "Ti3SnO7", "space_group": "P2_1/m", "property": "band gap under pressure", "method": {"name": "r²SCAN, from cells of slightly less and more volume with the shape and atoms relaxed, at 0 K", "program": "dft", "known_error": "In our tests of r²SCAN on nine mostly stiff crystals without moments, the gap's dE/d ln V was on average 1.0 eV from the measured one and its dE/dP 7 meV per GPa, though a soft crystal's error per GPa can be many times that."}, "notes": ["The slopes leave out spin–orbit coupling, which can change them.", "The remaining notes are on the crystal's structure and ground state.", "The gap in r²SCAN is typically 20 to 30% too narrow, by our tests."], "caution": "Some of these results are doubtful; see the notes after them.", "values": {"gap_slope_with_pressure_meV_per_GPa": -13.4, "gap_slope_with_log_volume_eV": 2.08, "least_direct_gap_slope_with_log_volume_eV": 2.75, "hydrostatic_bulk_modulus_GPa": 155}, "structure": {"cell": {"a": 6.561, "b": 3.779, "c": 10.748, "beta": 97.94}, "sites": [["Ti", "2e", 0.0485, 0.25, 0.3951], ["Ti", "2e", 0.1942, 0.25, 0.0649], ["Ti", "2e", 0.7497, 0.25, 0.156], ["Sn", "2e", 0.5007, 0.25, 0.6385], ["O", "2e", 0.0688, 0.25, 0.2169], ["O", "2e", 0.2397, 0.25, 0.8818], ["O", "2e", 0.3422, 0.25, 0.4505], ["O", "2e", 0.458, 0.25, 0.1235], ["O", "2e", 0.7484, 0.25, 0.3271], ["O", "2e", 0.8567, 0.25, 0.9806], ["O", "2e", 0.9684, 0.25, 0.5727]], "relaxed_in": "r²SCAN", "starting_structure": "a guess, made by putting other elements into another crystal's structure, and relaxing or resizing it with learned potentials"}, "ground_state": {"method": "r²SCAN", "program": "dft", "energy_above_hull_meV_per_atom": 36, "band_gap_eV": 1.67, "band_gap_with_spin_orbit_eV": 1.67, "magnetic_order": "none"}, "notes_on_the_results": {"notes": ["With 2% less and more volume (steps of 0.02 in ln V), and the shape and atoms relaxed, the pressure changes by +3.23 and −2.98 GPa, which is a bulk modulus of 155 GPa. Each 1% of volume changes a by 0.40%, b by 0.18% and c by 0.43%, and the angles too.", "The r²SCAN gap changes by −40 meV when squeezed and by +44 meV when stretched, so dE/d ln V is 2.08 eV and dE/dP is −13.4 meV per GPa.", "The least direct gap changes by −53 meV when squeezed and by +57 meV when stretched, so its dE/d ln V is 2.75 eV and its dE/dP is −17.7 meV per GPa.", "Its elastic constants didn't settle whether the structure is mechanically stable, and these results are for it with its symmetry kept."]}, "run_times": {"this_property": ["r²SCAN relaxation in a fixed cell, 7 runs (22 atoms, 150 k-points): from 16 s (2 steps) to 42 s (8 steps) on 16 vCPUs (AMD EPYC), summing to 3.4 min.", "r²SCAN single point with band energies, 3 runs (22 atoms, 36 k-points): from 7 s (bands at 44 k-points) to 10 s (bands at 45 k-points) on 16 vCPUs (AMD EPYC), summing to 26 s.", "Together these used 61 vCPU-minutes."]}}